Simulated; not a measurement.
{"material": "amorphous Mg₀.₆P₀.₄O₁.₆ on GaN", "family": "amorphous insulators on GaN and silicon carbide", "design": {"channel": "GaN", "host": "Mg", "guest": "P", "share": 0.4, "nitrogen": 0}, "what": "band alignment of amorphous Mg₀.₆P₀.₄O₁.₆ on GaN(0001)", "method": "The line-up is the mean of 10 stacks in r²SCAN, and the insulator's edges are the median of 6 vibrating cells in dielectric-dependent PBE0. All were quenched with the learned potential PET-MAD. The channel's edges are HSE06's, with spin–orbit coupling. The code is our DFT code, but for the channel's lattice and spin–orbit shift and the permittivity, which are VASP's. The interfaces are abrupt, with no interlayer. A stack has a gap if r²SCAN gives it over 0.3 eV at its one k-point. The others are averaged in, and the barriers are unsound if they are the majority. The optical permittivity is from r²SCAN in VASP.", "check_against_measurements": {"summary": "Barriers for holes were compared with 18 photoemission values from three groups, mostly of simple oxides on GaN. A change of insulator within one group's values was 0.63 eV off, against 1.03 eV for predicting no change, but among the metal oxides alone it was hardly better than predicting no change. Barriers for electrons failed the same check (1.6 eV off, no better than no change), and oxynitrides, the interface's own dipole and the other properties are unchecked.", "properties": {"barrier for holes": {"bar": "missed, with an error in a change of 0.63 eV, where 0.5 was allowed and predicting no change gives 1.03", "least_change_taken_as_resolved": "0.65 eV"}}, "failed": {"barrier for electrons": "an error in a change of 1.63 eV, against a bar of 0.50 and 1.60 for predicting no change"}}, "known_limit": "Against 12 measured cases on GaN and SiC, ten of this method's conduction edges were within about 0.8 eV, as often high as low. MgO's was about 3 eV too low, and that of an oxide of Al and Ti 1.5 eV too high. So a change in the barrier for electrons between insulators was no better than predicting none.", "caveats": ["By our own rule, a cell is partly crystallised if its cations' strongest Bragg peak is over half a perfect crystal's. Glassy ones have 0.15 to 0.4 of it, and some lie between.", "The hybrid's gaps of these glasses can miss those of real films by about 2 eV either way. Silica's is 9.9 eV against a measured 8.9 (Afanas'ev and Stesmans, 2000), and MgO's barriers on GaN are 2.3 eV for holes and 0.1 for electrons, against a measured 1.2 and 2.8 (Supardan and colleagues, 2019)."], "why_null": "On GaN, this method put the conduction edge about 3 eV too low for MgO, and 1.5 eV too high for an oxide of Al and Ti, so it gives no barrier for electrons for insulators like those.", "against_photoemission": "This very pair wasn't compared. In the check's MgO on GaN, the insulator's conduction edge over the channel's valence edge is 2.91 eV below one group's measured value, and the barrier for holes is 1.12 eV above one group's measured value. This design may miss by another amount.", "percent_of_stacks_with_a_gap": 90.0, "channel_gap_ev": 3.154, "values": {"electron_barrier_ev": null, "hole_barrier_ev": 1.655, "insulator_gap_ev": 8.401, "density_g_cm3": 2.549, "optical_permittivity": 2.292}, "standard_errors_of_sampling": {"electron_barrier_ev": null, "hole_barrier_ev": 0.244, "insulator_gap_ev": 0.09, "density_g_cm3": 0.048, "optical_permittivity": 0.031}, "partly_crystallised_but_counted_with_the_rest": {"stacks": "0 of 10", "cells_of_the_glass": "0 of 6"}, "definitions": "The barrier for holes is the channel's valence edge less the insulator's, and that for electrons is the insulator's conduction edge less the channel's. By our own rule, the glass's valence edge passes over one filled level for every 20 anions, which in oxides usually puts it 0.2 to 0.7 eV under the highest, and with nitrogen can put it further. Its conduction edge passes over up to as many empty levels that are spread over fewer than ten atoms.", "run_times": ["r²SCAN and HSE06 on the channel's crystal in our DFT code (4 atoms): 11 s on 16 vCPUs (Intel Xeon).", "melt, quench and vibrations of the glass with PET-MAD, 6 runs (117 atoms): 2,552 to 2,746 s each on 4 vCPUs (AMD EPYC).", "r²SCAN relaxation of the glass in our DFT code, 6 runs (117 atoms): 123 to 1,277 s each on 16 vCPUs (AMD EPYC, Intel Xeon).", "levels of the glass in our DFT code, once with HSE06 and twice with dielectric-dependent PBE0, 6 runs (117 atoms): 252 to 378 s each on 16 vCPUs (AMD EPYC, Intel Xeon).", "melt and quench of the insulator on the channel with PET-MAD, 10 runs (307 atoms): 865 to 2,162 s each on 16 vCPUs (AMD EPYC, Intel Xeon).", "r²SCAN relaxation of the stack in our DFT code, 10 runs (397 atoms): 474 to 1,137 s each on 16 vCPUs (Intel Xeon)."]}